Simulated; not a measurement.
{"formula": "Ba6TeSe3S2", "space_group": "C2/m", "property": "spin–orbit splittings at the band edges", "method": {"name": "r²SCAN with spin–orbit coupling", "program": "dft", "known_error": "In our tests on 11 semiconductors with no atom heavier than tellurium, r²SCAN's split-off energies were typically 5% under the measured ones (in Carrier and Wei, arXiv:cond-mat/0403409), while its gaps are usually too narrow, and its spin splittings have had only one test against measurement (Sakano et al., arXiv:1205.3005)."}, "notes": ["The bands, and so the gap, were made self-consistent with spin–orbit coupling, with no atom moved.", "The crystal has an inversion, which with time reversal keeps every level twofold, so no band's spins are split.", "Coordinates of k are in the reciprocal axes of the conventional cell.", "The remaining notes are on the crystal's structure and ground state.", "The gap in r²SCAN+rVV10 is typically 20 to 30% too narrow, by our tests.", "With spin–orbit coupling a gap in r²SCAN+rVV10 is usually too narrow, so it needn't be nearer the real one than the gap without."], "caution": "Some of these results are doubtful; see the notes after them.", "values": {"r²SCAN_gap_without_the_coupling_eV": 2.13, "r²SCAN_gap_with_the_coupling_eV": 1.95, "valence_top_at": "Γ", "conduction_bottom_at": "zone-boundary point k = (1, 0, 0)", "valence_spin_splitting_meV": 0, "valence_spin_splitting_coefficient_α_eV_Å": 0, "conduction_spin_splitting_meV": 0, "conduction_spin_splitting_coefficient_α_eV_Å": 0}, "structure": {"cell": {"a": 20.36, "b": 4.671, "c": 9.36, "beta": 103.25}, "sites": [["Ba", "4i", 0.1692, 0, 0.5786], ["Ba", "4i", 0.1714, 0, 0.0923], ["Ba", "4i", 0.4971, 0, 0.7367], ["Te", "2a", 0, 0, 0], ["Se", "2c", 0, 0, 0.5], ["Se", "4i", 0.3349, 0, 0.169], ["S", "4i", 0.3315, 0, 0.6632]], "relaxed_in": "r²SCAN+rVV10", "starting_structure": "a calculated one from the Alexandria database"}, "ground_state": {"method": "r²SCAN+rVV10", "program": "dft", "energy_above_hull_meV_per_atom": 25, "magnetic_order": "none"}, "notes_on_the_results": {"notes": ["Without the coupling, the valence edge at Γ has three levels within 161 meV. With it, the second pair of levels there lies 156 meV lower than the first, and the third 497 meV lower. The closest fit to one threefold level has a split-off energy of 403 meV. That doesn't count as a value, since without the coupling another level lies only 253 meV beyond them, and may be among those pairs.", "Without the coupling, the conduction edge isn't a threefold level that lies clear of the other bands, so it gets no split-off energy."]}, "run_times": {"this_property": ["r²SCAN single point, 2 runs (12 atoms): 11 s (25 k-points) and 27 s (96 k-points) on 4 vCPUs (AMD EPYC).", "r²SCAN single point with band energies (12 atoms, 25 k-points, bands at 62 k-points): 11 s on 16 vCPUs (AMD EPYC).", "r²SCAN single point with band energies, 2 runs (12 atoms, 25 k-points): 14 s (bands at 10 k-points) and 22 s (bands at 33 k-points) on 4 vCPUs (AMD EPYC).", "r²SCAN+SOC single point with band energies (12 atoms, 25 k-points, with a search for the band edges over many further k-points): 25 s on 16 vCPUs (AMD EPYC).", "Together these used 15 vCPU-minutes."]}}